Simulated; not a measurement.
{"formula": "Mg4IrAg3", "space_group": "P4/mmm", "property": "relaxed structure and formation energy", "method": {"name": "r²SCAN", "program": "dft", "known_error": "On alloys and other crystals with few anions or none in our tests, it missed measured formation enthalpies by 0.05 eV per atom and volumes by 1.5% on average. Its competing phases and elements may have used any of our builds. Put on one zero, their energies agreed within 0.13 meV per atom in nine of ten, but about one magnetic run in fifty ended in another state."}, "notes": ["A learned potential took the relaxation's first steps, and DFT finished it. No distortion of lower symmetry was looked for, except any that an order of spins or orbitals brings, so the crystal may be unstable against one.", "The values with spin–orbit coupling rest on a further run, with no atom moved. All the others leave it out.", "The hull is built from a list of measured and predicted phases of these elements, in the same method. Most of those were relaxed by a learned potential and then loosely by DFT, which in a few left the potential's cell as it was.", "In our tests the cohesive energies of 22 transition metals missed by 0.4 eV per atom on average, and a compound carries its elements' errors in proportion.", "The states at the Fermi level are averaged over about 0.1 eV.", "A label such as Mg1 counts that element's sites, in the structure's order.", "The formation energy is relative to hcp Mg, fcc Ir and fcc Ag.", "Our list of phases has no other structure of this formula, so none was compared."], "values": {"formation_energy_eV_per_atom": -0.259, "energy_above_hull_meV_per_atom": 0, "cohesive_energy_eV_per_atom": 3.08, "band_gap_eV": 0.0, "states_at_fermi_level_per_eV_per_atom": 0.26, "unenhanced_sommerfeld_coefficient_mJ_per_K2_per_mol_of_atoms": 0.61, "density_g_per_cm3": 7.44, "volume_Å3_per_atom": 17.09, "magnetic_order": "none", "formation_energy_with_spin_orbit_eV_per_atom": -0.253, "band_gap_with_spin_orbit_eV": 0.0, "states_at_fermi_level_with_spin_orbit_per_eV_per_atom": 0.26, "dimensions_of_bonding": 3, "is_polar": false, "nearest_neighbours_Å": {"Mg–Ir": 2.69, "Mg–Ag": 2.85}, "neighbours": {"Mg1": "4 Ir at 2.69 Å, 4 Ag at 2.86 Å and 5 Mg (1 at 2.87 and 4 at 3.21 Å)", "Mg2": "8 Ag (4 at 2.85 and 4 at 2.86 Å) and 4 Mg at 3.21 Å", "Ir": "8 Mg at 2.69 Å and 2 Ag at 3.17 Å", "Ag1": "8 Mg at 2.85 Å and 4 Ag at 3.21 Å", "Ag2": "8 Mg at 2.86 Å, 1 Ir at 3.17 Å and 4 Ag at 3.21 Å"}, "shortest_distances_of_other_pairs_Å": {"Ir–Ir": 3.21}, "lowest_mixture_of_other_formulas": [{"formula": "MgAg", "space_group": "Pm-3m", "share_of_atoms": 0.5, "formation_energy_eV_per_atom": -0.211, "structure_is_from": "the Materials Project"}, {"formula": "Mg2IrAg", "space_group": "P4/mmm", "share_of_atoms": 0.5, "formation_energy_eV_per_atom": -0.308, "structure_is_from": "OQMD"}], "energy_above_that_mixture_meV_per_atom": 0}, "structure": {"cell": {"a": 3.212, "c": 13.252}, "sites": [["Mg", "2g", 0, 0, 0.1083], ["Mg", "2g", 0, 0, 0.3702], ["Ir", "1c", 0.5, 0.5, 0], ["Ag", "1d", 0.5, 0.5, 0.5], ["Ag", "2h", 0.5, 0.5, 0.2389]], "relaxed_in": "r²SCAN", "before_relaxation": {"source": "a calculated one from the Alexandria database", "space_group": "P4/mmm", "cell": {"a": 3.264, "c": 13.18}, "sites": [["Mg", "2g", 0, 0, 0.1091], ["Mg", "2g", 0, 0, 0.3706], ["Ir", "1c", 0.5, 0.5, 0], ["Ag", "1d", 0.5, 0.5, 0.5], ["Ag", "2h", 0.5, 0.5, 0.2401]]}}, "notes_on_the_results": {"notes": ["No lower state came from starting with parallel spins."]}, "run_times": {"relaxation_and_ground_state": ["The learned potential PET-MAD, first guess at the structure, which DFT may not use (8 atoms): 11 s on 4 vCPUs (AMD EPYC).", "r²SCAN single point, 5 runs (8 atoms): from 8 s (64 k-points, spin-polarised) to 16 s (676 k-points) on 4 vCPUs (AMD EPYC), summing to 55 s.", "r²SCAN relaxation (8 atoms, 256 k-points, 6 steps): 18 s on 4 vCPUs (AMD EPYC).", "r²SCAN relaxation (8 atoms, 676 k-points, 5 steps): 11 s on 16 vCPUs (AMD EPYC).", "r²SCAN single point with band energies (8 atoms, 288 k-points, bands at 175 k-points): 21 s on 4 vCPUs (AMD EPYC).", "r²SCAN single point with density of states (8 atoms, 243 k-points, 1,944-point k-mesh for the density of states): 14 s on 4 vCPUs (AMD EPYC).", "r²SCAN+SOC single point with density of states (8 atoms, 243 k-points, 1,944-point k-mesh for the density of states): 22 s on 16 vCPUs (AMD EPYC).", "Together these used 17 vCPU-minutes."]}}